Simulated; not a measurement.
{"formula": "Zr2GeSi", "space_group": "P2_1/m", "property": "plasma frequency and Fermi velocity", "method": {"name": "r²SCAN", "program": "The DFT code and BoltzTraP2 26.3.1", "known_error": "In our tests on 28 metals, its plasma frequencies missed the measured ones by 13% in the median and were mostly too high, most of all in the magnets Fe and FeSn, at 1.7 and 2.6 times the measured."}, "notes": ["BoltzTraP2 interpolated the bands from 2928 irreducible k-points. The sums over the Fermi surface are at 300 K, without spin–orbit coupling. The plasma frequency is Drude's, unscreened. All electrons are taken to have one mean free path λ, which isn't calculated. Correlations that make electrons heavier are left out."], "values": {"plasma_frequency_eV": 3.35, "rms_fermi_velocity_1e5_m_per_s": 5.79, "resistivity_times_mean_free_path_1e-16_ohm_m2": 26.7, "lowest_plasma_frequency_eV": 3.13, "highest_plasma_frequency_eV": 3.6, "resistivity_times_mean_free_path_along_best_axis_1e-16_ohm_m2": 23.9, "resistivity_times_mean_free_path_along_worst_axis_1e-16_ohm_m2": 28.9}, "structure": {"cell": {"a": 5.372, "b": 3.803, "c": 7.596, "beta": 110.54}, "sites": [["Zr", "2e", 0.2102, 0.25, 0.4246], ["Zr", "2e", 0.7228, 0.25, 0.9309], ["Ge", "2e", 0.6256, 0.25, 0.2911], ["Si", "2e", 0.1264, 0.25, 0.7912]], "relaxed_in": "r²SCAN", "starting_structure": "a calculated one from the Alexandria database"}, "ground_state": {"method": "r²SCAN", "program": "dft", "energy_above_hull_meV_per_atom": 16, "magnetic_order": "none"}, "notes_on_the_results": {"notes": ["The plasma frequency is 3.60 eV along b, 3.30 at 15° from a and 3.13 at 15° from the normal to the ab plane, with a root mean square of 3.35. On their own k-mesh, these sums have 0.23 states per eV and atom at the Fermi level.", "The resistivity times λ is 23.9 × 10⁻¹⁶ Ω m² along b, 28.1 at 5° from a and 28.9 at 5° from the normal to the ab plane, with a harmonic mean of 26.7.", "The remaining notes are on the crystal's structure and ground state.", "The crystal lies 16 meV per atom above another structure of this formula, one from OQMD in space group P2_1/m too but with its atoms arranged differently."]}, "run_times": {"this_property": ["r²SCAN single point with band energies, 8 runs (8 atoms, 320 k-points): from 7 s (bands at 158 k-points) to 23 s (bands at 1,464 k-points) on 16 vCPUs (AMD EPYC), summing to 1.9 min.", "BoltzTraP2, band interpolation and Boltzmann transport, 4 runs (8 atoms, 6 bands): from 7 s (158 irreducible k-points) to 60 s (2,928 irreducible k-points) on 4 vCPUs (AMD EPYC), summing to 85 s.", "Together these used 37 vCPU-minutes."]}}